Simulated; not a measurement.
{"material": "amorphous Nd₀.₉Sc₀.₁O₁.₅ on GaN", "family": "amorphous insulators on GaN and silicon carbide", "design": {"channel": "GaN", "host": "Nd", "guest": "Sc", "share": 0.1, "nitrogen": 0}, "what": "one cell of amorphous Nd₀.₉Sc₀.₁O₁.₅", "formula": "Nd34Sc4O57", "method": "Quenched from the melt with the learned potential PET-MAD, which also gave the vibrations, and relaxed with its cell in r²SCAN (our DFT code). The gap with vibrations is from one snapshot, so its difference from the gap at rest is noisy. A gap is at Γ. It passes over one filled level for every 20 anions, and up to as many empty ones that are spread over fewer than ten atoms. The optical permittivity is from r²SCAN in VASP.", "check_against_measurements": {"summary": "Barriers for holes were compared with 18 photoemission values from three groups, mostly of simple oxides on GaN. A change of insulator within one group's values was 0.63 eV off, against 1.03 eV for predicting no change, but among the metal oxides alone it was hardly better than predicting no change. Barriers for electrons failed the same check (1.6 eV off, no better than no change), and oxynitrides, the interface's own dipole and the other properties are unchecked.", "properties": {"barrier for holes": {"bar": "missed, with an error in a change of 0.63 eV, where 0.5 was allowed and predicting no change gives 1.03", "least_change_taken_as_resolved": "0.65 eV"}}, "failed": {"barrier for electrons": "an error in a change of 1.63 eV, against a bar of 0.50 and 1.60 for predicting no change"}}, "known_limit": "Against 12 measured cases on GaN and SiC, ten of this method's conduction edges were within about 0.8 eV, as often high as low. MgO's was about 3 eV too low, and that of an oxide of Al and Ti 1.5 eV too high. So a change in the barrier for electrons between insulators was no better than predicting none. Where our DFT code holds a lanthanide's 4f shell in the core, it uses pslibrary's PAW files with an added f projector. That projector was set by agreement with VASP, so a repeat in VASP isn't wholly independent.", "caveats": ["The learned potential treated Nd as La. DFT has Nd with its 4f shell in the core, so the edges leave out any 4f levels.", "By our own rule, a cell is partly crystallised if its cations' strongest Bragg peak is over half a perfect crystal's. Glassy ones have 0.15 to 0.4 of it, and some lie between.", "The hybrid's gaps of these glasses can miss those of real films by about 2 eV either way. Silica's is 9.9 eV against a measured 8.9 (Afanas'ev and Stesmans, 2000), and MgO's barriers on GaN are 2.3 eV for holes and 0.1 for electrons, against a measured 1.2 and 2.8 (Supardan and colleagues, 2019)."], "quench_ps": 13.8, "partly_crystallised": false, "density_g_cm3": 6.26, "optical_permittivity_zz": 4.073, "gap_ev": {"r2scan": 3.857, "hse06": 4.802, "dielectric_dependent_pbe0": 5.495, "dielectric_dependent_pbe0_with_vibrations": 5.298}, "cations": {"Nd": {"anions_around": 6.147, "median_bond_angstrom": 2.398}, "Sc": {"anions_around": 5.0, "median_bond_angstrom": 2.047}}, "largest_force_left_ev_angstrom": 0.018, "structure_from_learned_potential": {"lattice_angstrom": [[11.886, 0.0, 0.0], [0.0, 11.886, 0.0], [0.0, 0.0, 11.886]], "sites_fractional": [["O", 0.4518, 0.7005, 0.3794], ["O", 0.3345, 0.3386, 0.757], ["Sc", 0.1791, 0.6194, 0.1225], ["Nd", 0.7522, 0.3858, 0.8114], ["Nd", 0.6414, 0.7086, 0.9101], ["O", 0.7294, 0.4955, 0.4868], ["Nd", 0.3642, 0.5031, 0.8582], ["O", 0.6703, 0.238, 0.9267], ["Nd", 0.0873, 0.6231, 0.663], ["Nd", 0.944, 0.3558, 0.4637], ["Nd", 0.4557, 0.9845, 0.0663], ["Nd", 0.3008, 0.7792, 0.8928], ["O", 0.2078, 0.4814, 0.2381], ["O", 0.9973, 0.7738, 0.7559], ["Nd", 0.5874, 0.5689, 0.6371], ["Sc", 0.0528, 0.411, 0.2175], ["Nd", 0.2677, 0.037, 0.6544], ["O", 0.9785, 0.9248, 0.2718], ["O", 0.586, 0.2267, 0.2128], ["O", 0.0715, 0.2823, 0.3319], ["O", 0.0253, 0.5346, 0.0917], ["Nd", 0.225, 0.1524, 0.3639], ["Nd", 0.346, 0.3409, 0.1424], ["O", 0.5681, 0.8897, 0.2164], ["O", 0.3685, 0.1697, 0.0222], ["Nd", 0.4513, 0.6897, 0.1736], ["O", 0.2654, 0.2065, 0.5509], ["O", 0.618, 0.6262, 0.0843], ["Sc", 0.838, 0.6025, 0.4204], ["O", 0.7092, 0.9784, 0.3845], ["O", 0.1704, 0.3274, 0.0285], ["Nd", 0.024, 0.8557, 0.4528], ["Nd", 0.5866, 0.3849, 0.3579], ["Nd", 0.9559, 0.1316, 0.2352], ["Nd", 0.7679, 0.1037, 0.5146], ["O", 0.824, 0.7558, 0.0673], ["Nd", 0.0034, 0.3892, 0.9495], ["O", 0.7663, 0.8534, 0.8565], ["O", 0.7621, 0.4505, 0.995], ["Nd", 0.8293, 0.5794, 0.1463], ["Nd", 0.7448, 0.2639, 0.1098], ["Nd", 0.541, 0.9467, 0.7057], ["Nd", 0.7729, 0.8897, 0.2031], ["O", 0.5592, 0.0242, 0.903], ["O", 0.3347, 0.9872, 0.2736], ["O", 0.9177, 0.9593, 0.5712], ["O", 0.2687, 0.9519, 0.0076], ["O", 0.9409, 0.5059, 0.3199], ["O", 0.0332, 0.4559, 0.7698], ["O", 0.3572, 0.8884, 0.7394], ["O", 0.4659, 0.8002, 0.0004], ["O", 0.1373, 0.4604, 0.5301], ["O", 0.6361, 0.7742, 0.6111], ["Nd", 0.9639, 0.0925, 0.7386], ["Nd", 0.1781, 0.1301, 0.9782], ["O", 0.1356, 0.0988, 0.1721], ["O", 0.4746, 0.4813, 0.2144], ["Nd", 0.4853, 0.2226, 0.871], ["O", 0.9747, 0.2327, 0.6044], ["O", 0.7362, 0.0419, 0.7054], ["O", 0.1794, 0.9788, 0.4773], ["O", 0.4727, 0.3927, 0.9914], ["Sc", 0.5907, 0.4663, 0.0879], ["O", 0.4456, 0.1159, 0.6985], ["O", 0.3822, 0.2502, 0.3273], ["O", 0.1525, 0.1386, 0.7745], ["O", 0.7683, 0.7098, 0.3149], ["O", 0.595, 0.2058, 0.472], ["O", 0.1298, 0.7605, 0.0359], ["O", 0.896, 0.2381, 0.8569], ["O", 0.9206, 0.6956, 0.5305], ["O", 0.4775, 0.9427, 0.4965], ["O", 0.4921, 0.6363, 0.8024], ["O", 0.9824, 0.0046, 0.9193], ["Nd", 0.9643, 0.8151, 0.9399], ["Nd", 0.4464, 0.2857, 0.5881], ["O", 0.2349, 0.6277, 0.7832], ["O", 0.9421, 0.3059, 0.131], ["O", 0.798, 0.0666, 0.1132], ["Nd", 0.5232, 0.085, 0.3311], ["O", 0.731, 0.5897, 0.7675], ["Nd", 0.6111, 0.806, 0.4208], ["Nd", 0.7552, 0.0542, 0.9077], ["Nd", 0.8221, 0.8092, 0.6738], ["Nd", 0.1543, 0.3251, 0.6754], ["O", 0.2498, 0.7292, 0.2417], ["O", 0.3172, 0.6018, 0.0343], ["O", 0.5791, 0.3773, 0.7239], ["O", 0.7059, 0.4345, 0.2144], ["Nd", 0.2777, 0.5458, 0.4173], ["O", 0.8448, 0.218, 0.3751], ["O", 0.1876, 0.7128, 0.4958], ["Nd", 0.3225, 0.8444, 0.4207], ["Nd", 0.169, 0.9017, 0.171], ["O", 0.4485, 0.4662, 0.5024]]}, "structure_after_r2scan": {"lattice_angstrom": [[11.719, 0.01, -0.1], [0.01, 11.584, -0.281], [-0.1, -0.281, 11.724]], "sites_fractional": [["O", 0.4541, 0.6983, 0.3768], ["O", 0.3268, 0.3353, 0.762], ["Sc", 0.1811, 0.6187, 0.1165], ["Nd", 0.7423, 0.3831, 0.8152], ["Nd", 0.6463, 0.715, 0.9151], ["O", 0.7222, 0.4956, 0.4886], ["Nd", 0.3802, 0.5047, 0.8518], ["O", 0.6626, 0.2457, 0.9374], ["Nd", 0.0842, 0.6204, 0.6657], ["Nd", 0.9539, 0.3565, 0.456], ["Nd", 0.4553, 0.9893, 0.0651], ["Nd", 0.3069, 0.7776, 0.8862], ["O", 0.2141, 0.4827, 0.2393], ["O", 0.9957, 0.7763, 0.7592], ["Nd", 0.5886, 0.5735, 0.6388], ["Sc", 0.0619, 0.4001, 0.2066], ["Nd", 0.269, 0.0403, 0.6506], ["O", 0.9809, 0.9171, 0.2653], ["O", 0.5847, 0.219, 0.2139], ["O", 0.0782, 0.2778, 0.3299], ["O", 0.0225, 0.5334, 0.0942], ["Nd", 0.2299, 0.1496, 0.3615], ["Nd", 0.3448, 0.3394, 0.1447], ["O", 0.5661, 0.8908, 0.2188], ["O", 0.3637, 0.1695, 0.0208], ["Nd", 0.453, 0.6927, 0.1701], ["O", 0.2628, 0.2092, 0.55], ["O", 0.6186, 0.6206, 0.0799], ["Sc", 0.8321, 0.6, 0.4195], ["O", 0.7104, 0.9802, 0.3877], ["O", 0.159, 0.3275, 0.0478], ["Nd", 0.027, 0.8478, 0.4467], ["Nd", 0.5843, 0.3825, 0.3608], ["Nd", 0.958, 0.1243, 0.2322], ["Nd", 0.7741, 0.1155, 0.5153], ["O", 0.8196, 0.7549, 0.0631], ["Nd", 0.9925, 0.3874, 0.9485], ["O", 0.7666, 0.8589, 0.8563], ["O", 0.7918, 0.4435, 0.9977], ["Nd", 0.8325, 0.5792, 0.1471], ["Nd", 0.7485, 0.2639, 0.1175], ["Nd", 0.5382, 0.9416, 0.7058], ["Nd", 0.7712, 0.8897, 0.2049], ["O", 0.5584, 0.0246, 0.9012], ["O", 0.3403, 0.9879, 0.2725], ["O", 0.9262, 0.9613, 0.5679], ["O", 0.2675, 0.9499, 0.0042], ["O", 0.9385, 0.5047, 0.3187], ["O", 0.0278, 0.4573, 0.7718], ["O", 0.3538, 0.8901, 0.7371], ["O", 0.4697, 0.8021, 0.0015], ["O", 0.1358, 0.4575, 0.5328], ["O", 0.6412, 0.7724, 0.608], ["Nd", 0.9651, 0.092, 0.7343], ["Nd", 0.1714, 0.1263, 0.9801], ["O", 0.1397, 0.0979, 0.1728], ["O", 0.4741, 0.4842, 0.2187], ["Nd", 0.478, 0.2199, 0.8737], ["O", 0.9572, 0.233, 0.6025], ["O", 0.7467, 0.0365, 0.7023], ["O", 0.1806, 0.9775, 0.4718], ["O", 0.4638, 0.3917, 0.9935], ["Sc", 0.5861, 0.4612, 0.0948], ["O", 0.4484, 0.1168, 0.6949], ["O", 0.3854, 0.2561, 0.3321], ["O", 0.151, 0.1403, 0.7737], ["O", 0.7676, 0.7141, 0.3159], ["O", 0.5987, 0.2133, 0.481], ["O", 0.1261, 0.757, 0.0293], ["O", 0.8839, 0.2335, 0.8523], ["O", 0.9218, 0.6963, 0.5314], ["O", 0.4768, 0.9438, 0.4977], ["O", 0.4898, 0.6563, 0.7961], ["O", 0.9869, 0.0124, 0.9228], ["Nd", 0.9604, 0.8212, 0.9413], ["Nd", 0.4425, 0.288, 0.5913], ["O", 0.2375, 0.6186, 0.7793], ["O", 0.9439, 0.2895, 0.1271], ["O", 0.798, 0.0615, 0.1115], ["Nd", 0.527, 0.0813, 0.3372], ["O", 0.7264, 0.5811, 0.7814], ["Nd", 0.6113, 0.8073, 0.4203], ["Nd", 0.7562, 0.0617, 0.9057], ["Nd", 0.8261, 0.8245, 0.6697], ["Nd", 0.1496, 0.3256, 0.6781], ["O", 0.2533, 0.7353, 0.2385], ["O", 0.3221, 0.6026, 0.029], ["O", 0.5597, 0.3872, 0.7367], ["O", 0.7071, 0.4364, 0.2191], ["Nd", 0.2798, 0.5431, 0.4212], ["O", 0.8436, 0.2174, 0.3667], ["O", 0.188, 0.7133, 0.4931], ["Nd", 0.3231, 0.8425, 0.4149], ["Nd", 0.1722, 0.9017, 0.1663], ["O", 0.4499, 0.4691, 0.5077]]}, "run_times": ["r²SCAN and HSE06 on the channel's crystal in our DFT code (4 atoms): 11 s on 16 vCPUs (Intel Xeon).", "melt, quench and vibrations of the glass with PET-MAD, 6 runs (95 atoms): 1,651 to 2,562 s each on 4 vCPUs (AMD EPYC).", "r²SCAN relaxation of the glass in our DFT code, 6 runs (95 atoms): 391 to 532 s each on 16 vCPUs (AMD EPYC, Intel Xeon).", "levels of the glass in our DFT code, once with HSE06 and twice with dielectric-dependent PBE0, 6 runs (95 atoms): 216 to 703 s each on 16 vCPUs (AMD EPYC, Intel Xeon).", "melt and quench of the insulator on the channel with PET-MAD, 10 runs (277 atoms): 896 to 1,455 s each on 16 vCPUs (AMD EPYC, Intel Xeon).", "r²SCAN relaxation of the stack in our DFT code, 10 runs (367 atoms): 586 to 1,243 s each on 16 vCPUs (AMD EPYC, Intel Xeon)."]}